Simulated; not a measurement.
{"formula": "Rb2Pd3ThS6", "space_group": "Fmmm", "property": "electric field gradients and quadrupole couplings", "method": {"name": "r²SCAN+rVV10", "program": "dft", "known_error": "In our tests on 74 crystals, 83 quadrupole couplings of various elements lay typically 10% from the measured ones, and within 25% four times in five, though small ones can be far off."}, "notes": ["The gradients are for atoms at rest. Vzz is the tensor's principal value of largest size. A coupling is the size of eQVzz/h, for the isotope's tabulated quadrupole moment Q (Stone, IAEA, INDC(NDS)-0833, 2021). A site's number counts its element's sites in the structure's order.", "Spin–orbit coupling is left out, which can move the gradients at and beside Th. In our tests it moved some heavy elements' by next to nothing, and Bi's in Bi₂Se₃ by over half.", "We haven't compared a gradient at Th with measurement, so the known error doesn't cover it.", "The remaining notes are on the crystal's structure and ground state.", "The gap in r²SCAN+rVV10 is typically 20 to 30% too narrow, by our tests."], "caution": "Some of these results are doubtful; see the notes after them.", "values": {"sites": {"Rb1": {"Vzz_1e21_V_per_m2": -0.77, "asymmetry": 0.63, "Vzz_axis": "along c", "isotope": "87Rb", "quadrupole_coupling_size_MHz": 2.5, "highest_NQR_line_MHz": 1.33}, "Rb2": {"Vzz_1e21_V_per_m2": 2.19, "asymmetry": 0.11, "Vzz_axis": "along b", "isotope": "87Rb", "quadrupole_coupling_size_MHz": 7.08, "highest_NQR_line_MHz": 3.55}, "Pd1": {"Vzz_1e21_V_per_m2": null}, "Pd2": {"Vzz_1e21_V_per_m2": null}, "Th": {"Vzz_1e21_V_per_m2": -9.34, "asymmetry": 0.27, "isotope": "229Th", "quadrupole_coupling_size_MHz": 702, "highest_NQR_line_MHz": 208}, "S1": {"Vzz_1e21_V_per_m2": -10.7, "asymmetry": 0.12, "isotope": "33S", "quadrupole_coupling_size_MHz": 18.0, "highest_NQR_line_MHz": 9.03}, "S2": {"Vzz_1e21_V_per_m2": -11.4, "asymmetry": 0.13, "isotope": "33S", "quadrupole_coupling_size_MHz": 19.1, "highest_NQR_line_MHz": 9.6}}}, "structure": {"cell": {"a": 9.881, "b": 14.28, "c": 17.113}, "sites": [["Rb", "8f", 0.25, 0.25, 0.25], ["Rb", "8h", 0, 0.2038, 0], ["Pd", "8g", 0.3196, 0, 0], ["Pd", "16n", 0.1587, 0, 0.1551], ["Th", "8i", 0, 0, 0.3321], ["S", "16m", 0, 0.1129, 0.1961], ["S", "32p", 0.1976, 0.1137, 0.4014]], "relaxed_in": "r²SCAN+rVV10", "starting_structure": "a guess, made by putting other elements into another crystal's structure, and relaxing or resizing it with learned potentials"}, "ground_state": {"method": "r²SCAN+rVV10", "program": "dft", "energy_above_hull_meV_per_atom": 0, "magnetic_order": "none"}, "notes_on_the_results": {"notes": ["In 10²¹ V/m², Vzz comes out as +3.52 (asymmetry 0.72) at Pd1 and +3.29 (asymmetry 0.71) at Pd2. That isn't given as a value, since it's what is left of large parts that cancel, on which our codes have disagreed."]}, "run_times": {"this_property": ["r²SCAN+rVV10 single point with electric field gradients (24 atoms, 72 k-points): 9 s on 16 vCPUs (AMD EPYC)."]}}